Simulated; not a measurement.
{"material": "amorphous SiO₂/largely crystalline HfO₂ with an oxide layer of 75% Tb and 25% Ti", "family": "dipole layers between amorphous silica and largely crystalline hafnia", "design": {"dopant": "Ti", "codopant": "Tb", "share": 75}, "added_cations_1e14_per_cm2": {"Tb": 5.44, "Ti": 1.81}, "method": "Learned potentials made this structure. NEP89 quenched the two films, and PET-MAD relaxed them, and then, with every mass set to 25 u, melted the middle of the stack at 5000 K, held it at 3200 K for 4.5 ps, cooled it to 1400 K in 9 ps and then to 100 K, and relaxed it. r²SCAN in our DFT code at 500 eV (PAW, Γ point, dipole correction) then relaxed it for up to 12 steps, towards 0.12 eV/Å. Atoms tagged 0 stayed where the potentials put them, and those tagged 2 moved as one body. The undoped stacks' and crystalline oxides' values were calculated beforehand in our DFT code, with the same PAW files. A threshold shift is the vacuum step of a blank, which is the same stack with a layer of HfO₂, less this stack's. The learned potential is poor for open 4f shells, so it melted Y in place of Tb, and only the DFT relaxation tells the two apart. There Tb is trivalent, with its 4f electrons held in the core, so their levels are left out of the gap.", "check_against_measurements": "This method missed its check: for six elements, differences between mean shifts were 0.32 V off, where 0.25 was allowed and predicting no change gives 0.44. That supports a large change's direction, and not its size. The other quantities are unchecked. No measured shift was compared for Tb. Measured with Ti alone, in other stacks: about +0.25 V for 1 nm of its oxide (Maeng et al., Applied Physics Letters 96, 082905, 2010).", "limits": "There is no silicon channel, gate metal or fixed charge, and the layer was put at the interface by hand. The potentials have no explicit long-range electrostatics. PET-MAD's energies favour large dipoles more than r²SCAN's do, so it probably exaggerates differences between layers. The slab's free faces can set its gap. The melt's height is fixed by an assumed volume for each oxide, which the added thickness mostly repeats.", "note": "This is one small glass. Its step scatters from glass to glass by 0.6 to 1.2 V, depending on the layer, so only the mean of many is a prediction. A state's shares are as our DFT code divides it among the atoms, and another division would give other shares.", "caution": "Some of these results are doubtful; see the notes after them.", "zero_of_the_shifts": "The blank only adds HfO₂ to HfO₂, which should shift nothing, yet its vacuum step lies 0.26 ± 0.05 V from that of the stack with no layer, for an unknown cause. So the zero of these shifts is unsure by about that much, and those from the blank were mostly more negative than the measured ones. This layer's mean shift is negative from the blank and positive from the stack with no layer, so the calculation doesn't show which way it moves a threshold.", "threshold_shift_of_all_cells_V": {"mean": -0.257, "standard_error": 0.068, "cells": 128, "mean_from_the_stack_with_no_layer": 0.008}, "r2SCAN": {"vacuum_step_hafnia_less_silica_eV": -2.642, "slab_gap_eV": 2.315, "highest_filled_state_shares": {"Si": 0.07, "O": 0.93, "Hf": 0.0, "Tb": 0.0, "Ti": 0.01}, "lowest_empty_state_shares": {"Si": 0.01, "O": 0.2, "Hf": 0.0, "Tb": 0.02, "Ti": 0.76}, "threshold_shift_V": 0.801, "largest_force_left_eV_per_angstrom": 0.106, "dopants": {"Tb": {"effective_coordination_number": 5.52, "oxygen_bond_angstrom": 2.285, "share_of_its_oxygens_on_Si": 0.34, "share_of_its_oxygens_on_Hf": 0.69}, "Ti": {"effective_coordination_number": 4.75, "oxygen_bond_angstrom": 1.902, "share_of_its_oxygens_on_Si": 0.8, "share_of_its_oxygens_on_Hf": 0.1}}, "Si_O_Si_bridges": 39, "oxygens_on_one_Si": 17, "O_O_bonds": 0}, "structure_from_the_learned_potentials": {"cell_angstrom": [10.5, 10.5, 29.0], "elements": "Si O O O O Si Si O O O Si O Si O O Si Si O Si Si O O O O O O O Si O O Si O O O O O O O Si O Si Si O O Si O Si O O O O Si O O O O Si O O O Si O O Si O O Si O O Si Si Si O O O O Hf O O Hf Hf O O O O O Hf O O O O O Hf O O O Hf O O O O O O Hf O O Hf Hf Hf O O O O O Hf O O Hf Hf Hf O O Hf O O Hf O O O O Hf Hf O O Hf O Hf O Hf Hf O Hf Hf O Tb O Ti Tb O O O O Tb O O O Tb Ti O O O O Tb Tb O", "tags": "111110100100100011010101010011010011110010011010100100100001111001011011112111211211121112121122212211112122121221111112222221212122112222122222111111111111111111111", "positions_angstrom": [[7.842, 2.278, 14.767], [6.571, 6.494, 10.383], [2.158, 8.157, 11.19], [7.412, 7.354, 12.903], [9.792, 3.396, 10.108], [1.683, 9.349, 5.815], [9.211, 6.96, 9.58], [3.358, 4.165, 8.411], [4.925, 0.256, 5.573], [7.185, 9.871, 12.052], [9.61, 0.079, 5.999], [5.833, 0.377, 8.039], [3.88, 1.428, 11.187], [0.012, 7.313, 8.691], [5.95, 8.423, 5.243], [5.747, 9.278, 8.309], [8.289, 2.824, 9.804], [3.278, 2.565, 12.179], [7.364, 8.308, 6.087], [3.413, 2.522, 13.789], [2.105, 6.207, 7.658], [0.304, 4.223, 12.417], [8.967, 1.576, 5.821], [7.126, 1.74, 13.391], [4.511, 8.769, 7.364], [5.657, 9.042, 9.861], [7.072, 8.589, 7.671], [4.584, 9.181, 5.77], [7.998, 1.688, 10.928], [3.053, 0.072, 11.529], [1.116, 0.447, 8.12], [5.76, 5.391, 7.943], [8.209, 4.13, 6.512], [3.106, 8.949, 5.092], [8.124, 4.958, 13.659], [1.962, 1.962, 14.406], [7.224, 4.043, 9.88], [5.447, 1.26, 11.41], [8.014, 2.541, 6.744], [8.266, 6.064, 8.412], [7.102, 6.182, 13.992], [0.682, 6.831, 7.287], [0.907, 7.991, 6.208], [8.594, 8.181, 10.398], [6.642, 5.412, 9.191], [1.533, 2.036, 8.105], [6.937, 0.965, 11.946], [8.243, 2.182, 8.315], [3.107, 6.07, 12.616], [2.145, 10.183, 7.127], [6.48, 2.259, 6.336], [1.755, 9.738, 11.046], [10.131, 0.107, 7.557], [10.202, 5.732, 6.631], [9.111, 2.919, 17.825], [7.892, 6.78, 5.918], [8.597, 5.654, 6.862], [3.987, 2.076, 7.145], [8.492, 9.428, 5.68], [1.443, 4.95, 9.971], [3.835, 5.616, 13.999], [3.59, 6.392, 9.972], [9.687, 5.959, 10.79], [5.31, 1.259, 6.777], [0.48, 10.253, 5.121], [3.568, 1.876, 9.696], [3.064, 2.584, 8.343], [1.292, 10.267, 9.588], [4.768, 7.876, 11.949], [2.675, 5.5, 8.978], [3.434, 7.142, 11.411], [0.125, 4.587, 10.838], [0.173, 0.551, 15.888], [7.102, 9.067, 16.666], [1.962, 9.297, 22.094], [7.088, 3.35, 15.76], [7.407, 4.064, 17.606], [3.635, 0.944, 16.794], [8.96, 9.297, 22.093], [1.827, 1.553, 16.428], [0.358, 9.338, 18.654], [3.712, 8.971, 23.907], [8.944, 10.187, 18.26], [7.43, 7.78, 19.679], [0.262, 0.162, 20.245], [1.958, 1.325, 21.893], [0.172, 4.154, 18.252], [8.918, 5.437, 18.11], [3.711, 5.84, 20.132], [5.461, 4.046, 22.093], [6.755, 2.771, 19.009], [8.962, 4.049, 22.096], [3.692, 9.738, 18.109], [3.682, 2.71, 19.821], [3.711, 1.278, 23.847], [0.21, 6.53, 23.857], [3.713, 10.41, 22.376], [0.14, 4.695, 15.761], [7.212, 6.529, 23.852], [1.962, 4.049, 22.091], [4.298, 9.04, 16.297], [7.112, 0.242, 20.25], [3.71, 0.115, 20.123], [5.307, 1.616, 19.822], [0.214, 3.719, 23.906], [5.546, 0.319, 18.19], [5.461, 7.825, 23.483], [0.21, 10.412, 22.377], [5.606, 6.46, 19.701], [7.21, 3.72, 23.908], [9.356, 2.669, 14.318], [0.21, 8.973, 23.906], [8.959, 1.326, 21.896], [7.231, 5.309, 20.3], [1.864, 6.624, 19.713], [0.296, 2.8, 19.845], [1.439, 5.802, 17.954], [6.989, 9.424, 18.658], [8.933, 6.46, 19.831], [8.96, 7.826, 23.483], [8.962, 6.577, 21.899], [3.713, 6.529, 23.855], [5.461, 2.574, 23.482], [5.459, 1.324, 21.896], [0.211, 1.279, 23.849], [1.961, 1.702, 19.788], [7.209, 8.97, 23.907], [10.494, 7.806, 19.831], [5.459, 6.572, 21.899], [10.405, 6.583, 13.936], [8.961, 2.574, 23.482], [1.96, 7.826, 23.487], [0.225, 5.314, 20.191], [2.274, 8.341, 18.714], [0.212, 5.164, 22.384], [5.462, 9.296, 22.091], [3.712, 5.163, 22.381], [7.212, 1.278, 23.853], [8.993, 9.748, 16.049], [7.212, 5.161, 22.381], [1.96, 6.577, 21.902], [1.961, 2.574, 23.479], [7.212, 10.412, 22.38], [3.711, 3.72, 23.907], [1.086, 6.651, 15.909], [1.716, 2.944, 17.76], [6.452, 8.15, 11.247], [5.392, 7.139, 16.343], [7.306, 6.66, 15.506], [5.898, 5.546, 17.915], [5.461, 5.856, 14.01], [3.289, 6.458, 15.289], [5.496, 0.351, 15.76], [9.342, 9.601, 14.132], [0.506, 9.933, 12.069], [10.414, 8.416, 16.838], [0.074, 0.942, 13.659], [9.925, 4.762, 14.015], [1.757, 0.302, 18.191], [7.771, 0.916, 15.701], [3.543, 4.054, 14.299], [4.544, 1.538, 14.296], [8.93, 1.578, 19.622], [9.47, 8.153, 12.524], [5.147, 8.182, 18.659]]}, "structure_after_r2SCAN": {"cell_angstrom": [10.5, 10.5, 29.0], "elements": "Si O O O O Si Si O O O Si O Si O O Si Si O Si Si O O O O O O O Si O O Si O O O O O O O Si O Si Si O O Si O Si O O O O Si O O O O Si O O O Si O O Si O O Si O O Si Si Si O O O O Hf O O Hf Hf O O O O O Hf O O O O O Hf O O O Hf O O O O O O Hf O O Hf Hf Hf O O O O O Hf O O Hf Hf Hf O O Hf O O Hf O O O O Hf Hf O O Hf O Hf O Hf Hf O Hf Hf O Tb O Ti Tb O O O O Tb O O O Tb Ti O O O O Tb Tb O", "tags": "111110100100100011010101010011010011110010011010100100100001111001011011112111211211121112121122212211112122121221111112222221212122112222122222111111111111111111111", "positions_angstrom": [[7.739, 2.341, 14.7], [6.548, 6.471, 10.399], [2.178, 8.197, 11.136], [7.374, 7.412, 12.898], [9.778, 3.44, 10.055], [1.683, 9.349, 5.815], [9.192, 6.966, 9.546], [3.358, 4.165, 8.411], [4.925, 0.256, 5.573], [7.137, 9.881, 11.967], [9.61, 0.079, 5.999], [5.833, 0.377, 8.039], [3.866, 1.467, 11.148], [0.012, 7.313, 8.691], [5.95, 8.423, 5.243], [5.747, 9.278, 8.309], [8.283, 2.835, 9.791], [3.233, 2.7, 12.004], [7.364, 8.308, 6.087], [3.29, 2.622, 13.615], [2.105, 6.207, 7.658], [0.273, 4.201, 12.371], [8.967, 1.576, 5.821], [7.043, 1.7, 13.359], [4.511, 8.769, 7.364], [5.597, 9.028, 9.851], [7.072, 8.589, 7.671], [4.584, 9.181, 5.77], [8.041, 1.705, 10.947], [3.037, 0.133, 11.571], [1.116, 0.447, 8.12], [5.758, 5.392, 7.94], [8.209, 4.13, 6.512], [3.106, 8.949, 5.092], [8.053, 4.968, 13.494], [1.823, 2.089, 14.196], [7.199, 4.027, 9.886], [5.442, 1.323, 11.334], [8.014, 2.541, 6.744], [8.266, 6.064, 8.412], [7.065, 6.182, 13.917], [0.682, 6.831, 7.287], [0.907, 7.991, 6.208], [8.542, 8.184, 10.342], [6.62, 5.398, 9.196], [1.533, 2.036, 8.105], [6.907, 0.97, 11.883], [8.243, 2.182, 8.315], [3.048, 6.092, 12.539], [2.145, 10.183, 7.127], [6.48, 2.259, 6.336], [1.774, 9.77, 11.037], [10.131, 0.107, 7.557], [10.202, 5.732, 6.631], [8.959, 3.048, 17.587], [7.892, 6.78, 5.918], [8.597, 5.654, 6.862], [3.987, 2.076, 7.145], [8.492, 9.428, 5.68], [1.441, 4.972, 9.972], [3.783, 5.66, 13.915], [3.603, 6.404, 9.943], [9.677, 5.992, 10.779], [5.31, 1.259, 6.777], [0.48, 10.253, 5.121], [3.574, 1.797, 9.634], [3.064, 2.584, 8.343], [1.295, 10.292, 9.591], [4.747, 7.888, 11.951], [2.675, 5.5, 8.978], [3.43, 7.17, 11.363], [0.109, 4.617, 10.803], [0.075, 0.618, 15.662], [6.972, 9.105, 16.421], [1.819, 9.419, 21.847], [6.903, 3.424, 15.593], [7.263, 4.211, 17.4], [3.512, 1.048, 16.559], [8.818, 9.419, 21.845], [1.705, 1.648, 16.203], [0.242, 9.436, 18.426], [3.57, 9.093, 23.66], [8.819, 10.259, 18.045], [7.295, 7.887, 19.434], [0.138, 0.275, 20.003], [1.815, 1.446, 21.645], [0.04, 4.252, 18.005], [8.794, 5.56, 17.879], [3.572, 5.955, 19.913], [5.318, 4.167, 21.846], [6.617, 2.884, 18.789], [8.819, 4.171, 21.849], [3.562, 9.841, 17.858], [3.552, 2.798, 19.581], [3.568, 1.4, 23.6], [0.067, 6.652, 23.61], [3.57, 10.532, 22.129], [0.066, 4.744, 15.653], [7.069, 6.651, 23.605], [1.82, 4.171, 21.844], [4.171, 9.137, 16.069], [6.962, 0.337, 20.01], [3.578, 0.216, 19.88], [5.177, 1.711, 19.57], [0.071, 3.841, 23.659], [5.425, 0.417, 17.936], [5.318, 7.947, 23.236], [0.068, 10.534, 22.13], [5.466, 6.576, 19.469], [7.067, 3.841, 23.661], [9.236, 2.765, 14.255], [0.068, 9.095, 23.659], [8.816, 1.447, 21.649], [7.1, 5.423, 20.056], [1.726, 6.728, 19.477], [0.158, 2.907, 19.61], [1.346, 5.87, 17.751], [6.86, 9.522, 18.409], [8.801, 6.577, 19.588], [8.818, 7.947, 23.236], [8.82, 6.698, 21.651], [3.57, 6.651, 23.608], [5.318, 2.695, 23.235], [5.316, 1.446, 21.649], [0.068, 1.401, 23.602], [1.822, 1.809, 19.533], [7.067, 9.092, 23.66], [10.372, 7.911, 19.602], [5.316, 6.694, 21.652], [10.321, 6.607, 13.817], [8.819, 2.696, 23.235], [1.818, 7.948, 23.239], [0.079, 5.422, 19.958], [2.148, 8.424, 18.456], [0.069, 5.286, 22.136], [5.32, 9.417, 21.843], [3.569, 5.285, 22.134], [7.069, 1.4, 23.606], [8.88, 9.816, 15.845], [7.069, 5.283, 22.134], [1.817, 6.698, 21.654], [1.819, 2.696, 23.231], [7.07, 10.534, 22.132], [3.568, 3.842, 23.659], [1.018, 6.751, 15.728], [1.589, 3.018, 17.555], [6.423, 8.149, 11.215], [5.322, 7.236, 16.148], [7.291, 6.552, 15.461], [5.724, 5.641, 17.719], [5.406, 5.913, 13.938], [3.237, 6.526, 15.181], [5.386, 0.429, 15.518], [9.179, 9.733, 13.937], [0.505, 9.926, 12.036], [10.309, 8.503, 16.619], [-0.07, 1.058, 13.45], [9.846, 4.778, 13.917], [1.633, 0.39, 17.947], [7.695, 1.014, 15.669], [3.475, 4.108, 14.226], [4.394, 1.586, 14.059], [8.781, 1.685, 19.364], [9.445, 8.188, 12.418], [5.017, 8.295, 18.436]]}, "notes_on_the_results": {"known_limit": "Where our DFT code holds a lanthanide's 4f shell in the core, it uses pslibrary's PAW files with an added f projector. That projector was set by agreement with VASP, so a repeat in VASP isn't wholly independent. "}, "run_times": ["melt and quench of 2 cells with the learned potential PET-MAD, 64 runs (165 atoms): 2,053 to 5,616 s each on 4 vCPUs (AMD EPYC, Intel Xeon).", "r²SCAN relaxation in our DFT code, 128 runs (165 atoms): 130 to 933 s each on 16 vCPUs (AMD EPYC, Intel Xeon).", "HSE06 single point in our DFT code, 4 runs (165 atoms): 661 to 766 s each on 16 vCPUs (AMD EPYC)."]}